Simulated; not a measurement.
{"formula": "Tb3Al2", "space_group": "P4_2/mnm", "property": "magnetic moments under pressure", "method": {"name": "r²SCAN, from cells of slightly less and more volume with the shape and atoms relaxed, at 0 K", "program": "our DFT code", "known_error": "In our tests of r²SCAN on three strongly magnetic metals, the net moment's fall with pressure was within 12% of the measured one in two of them, but three times too small in YFe₂, and in 29 crystals whose d ln m/d ln V was 1 or more, another meta-GGA found no magnetic order in half, and typically differed by a factor of two in the rest; none of those tests used our PAW files with 4f in the core."}, "notes": ["The remaining notes are on the crystal's structure and ground state.", "Tb is calculated as trivalent, with its 4f electrons held in the core, so their moment and levels are left out. Its PAW file is pslibrary's, regenerated with an added f projector that was set by agreement with VASP."], "caution": "The crystal's structure or ground state is in some doubt; see the notes after the results.", "values": {"log_moment_slope_with_log_volume": 0.46, "hydrostatic_bulk_modulus_GPa": 61.1}, "structure": {"cell": {"a": 8.259, "c": 7.63}, "sites": [["Tb", "4d", 0, 0.5, 0.25], ["Tb", "4f", 0.1507, 0.1507, 0], ["Tb", "4g", 0.2975, 0.7025, 0], ["Al", "8j", 0.382, 0.382, 0.1936]], "relaxed_in": "r²SCAN", "starting_structure": "a calculated one from the Materials Project"}, "ground_state": {"method": "r²SCAN", "program": "our DFT code", "energy_above_hull_meV_per_atom": 18, "magnetic_order_without_4f_moments": "antiferromagnetic"}, "notes_on_the_results": {"notes": ["With 2% less and more volume (steps of 0.02 in ln V), and the shape and atoms relaxed, in the same magnetic order, the pressure changes by +1.27 and −1.18 GPa, which is a bulk modulus of 61.1 GPa. Each 1% of volume changes a by 0.32% and c by 0.36%.", "The integral of the spin density's size, which is 0.23 μB per atom, changes by −1.07% when squeezed and by +0.78% when stretched, so d ln m/d ln V is 0.46.", "The remaining notes are on the crystal's structure and ground state.", "Only some starts reach its moments, and DFT often gives such a metal moments that the real one lacks, so this one's may not be real. In the real crystal, ordered 4f spins can induce such weak moments, and set their order."]}, "run_times": {"this_property": ["Our DFT code, r²SCAN relaxation in a fixed cell, 6 runs (20 atoms, 180 k-points, spin-polarised): from 2.2 min (1 step) to 3.8 min (4 steps) on 16 vCPUs (AMD EPYC), summing to 19 min."]}}